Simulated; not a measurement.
{"formula": "HfCuAu2", "space_group": "Pmmn", "property": "plasma frequency and Fermi velocity", "method": {"name": "r²SCAN", "program": "The DFT code and BoltzTraP2 26.3.1", "known_error": "In our tests on 28 metals, its plasma frequencies missed the measured ones by 13% in the median and were mostly too high, most of all in the magnets Fe and FeSn, at 1.7 and 2.6 times the measured."}, "notes": ["BoltzTraP2 interpolated the bands from 1768 irreducible k-points. The sums over the Fermi surface are at 300 K, without spin–orbit coupling. The plasma frequency is Drude's, unscreened. All electrons are taken to have one mean free path λ, which isn't calculated. Correlations that make electrons heavier are left out."], "structure": {"origin_choice": 2, "cell": {"a": 4.698, "b": 6.001, "c": 4.753}, "sites": [["Hf", "2a", 0.25, 0.25, 0.1632], ["Cu", "2b", 0.25, 0.75, 0.1772], ["Au", "4e", 0.25, 0.5065, 0.6777]], "relaxed_in": "r²SCAN", "starting_structure": "a calculated one from the Open Quantum Materials Database"}, "values": {"plasma_frequency_eV": 4.98, "rms_fermi_velocity_1e5_m_per_s": 6.34, "resistivity_times_mean_free_path_1e-16_ohm_m2": 13.3, "lowest_plasma_frequency_eV": 4.27, "highest_plasma_frequency_eV": 5.97, "resistivity_times_mean_free_path_along_best_axis_1e-16_ohm_m2": 9.36, "resistivity_times_mean_free_path_along_worst_axis_1e-16_ohm_m2": 17.1}, "ground_state": {"method": "r²SCAN", "program": "dft", "energy_above_hull_meV_per_atom": 42, "magnetic_order": "none"}, "notes_on_the_results": {"notes": ["The plasma frequency is 5.97 eV along b, 4.55 along c and 4.27 along a, with a root mean square of 4.98. On their own k-mesh, these sums have 0.40 states per eV and atom at the Fermi level.", "The resistivity times λ is 9.36 × 10⁻¹⁶ Ω m² along b, 16.5 along c and 17.1 along a, with a harmonic mean of 13.3."]}, "run_times": {"this_property": ["r²SCAN single point with band energies (8 atoms, 350 k-points, bands at 112 k-points): 32 s on 4 vCPUs (AMD EPYC).", "r²SCAN single point with band energies, 7 runs (8 atoms, 350 k-points): from 12 s (bands at 270 k-points) to 20 s (bands at 884 k-points) on 16 vCPUs (AMD EPYC), summing to 1.8 min.", "BoltzTraP2, band interpolation and Boltzmann transport, 4 runs (8 atoms, 6 bands): from 6 s (112 irreducible k-points) to 20 s (1,768 irreducible k-points) on 4 vCPUs (AMD EPYC), summing to 40 s.", "Together these used 34 vCPU-minutes."]}}